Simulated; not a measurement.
{"formula": "Y4Al2O9", "space_group": "P2_1/c", "property": "lattice thermal conductivity", "of": {"temperature_K": 600}, "method": {"name": "the phonons' Boltzmann equation with three-phonon, four-phonon and isotope scattering, and wave-like tunnelling between branches, on forces from r²SCAN", "program": "The DFT code, phono3py 4.13 and FourPhonon 1.3, with our own scripts for the force constants", "known_error": "In our test of r²SCAN near 300 K on 7 crystals with such strongly damped phonons, it was typically a factor of 1.4 from the measured value, and mostly too low."}, "notes": ["The conductivity is a mean over directions, for the perfect lattice as it is at 0 K, whether or not that survives to this temperature.", "The force constants were fitted to the forces in 70 randomly displaced supercells, with Born charges found by perturbation theory with r²SCAN.", "The strongest bonds set the cubic forces' share, which says little of a loosely held atom.", "The carriers' medians are weighted by the heat that each mode carries, and that of the free path needn't be the product of the other two. These medians follow whichever modes still carry the heat, so more scattering can raise them.", "Branches are counted from the lowest at each wavevector.", "The phonons' mesh has 75 wavevectors, and a listed mode's share of the heat is that of all its equivalent wavevectors together. The modes nearest Γ also stand for the longer waves that the mesh misses, so their shares, and those of the lowest frequencies, depend on the mesh. The four-phonon rates are sampled at random, so the lifetime and share of a mode that is scattered mostly that way can be far off.", "Tunnelling between branches is in the conductivity, and is left out of the shares of the heat and of the medians.", "An element's sites are numbered in the order in which the structure lists them.", "Wavevectors q are in the reciprocal axes of the conventional cell.", "The remaining notes are on the crystal's structure and ground state.", "The gap in r²SCAN is typically 20 to 30% too narrow, by our tests."], "caution": "Some of these results are doubtful; see the notes after them.", "values": {"conductivity_W_per_m_K": 1.6, "conductivity_by_axis_W_per_m_K": {"a": 1.7, "b": 1.7, "c": 1.4}, "isotopically_pure_conductivity_W_per_m_K": 1.6, "conductivity_in_100_nm_grains_W_per_m_K": 1.5, "conductivity_by_axis_within_one_100_nm_grain_W_per_m_K": {"a": 1.6, "b": 1.5, "c": 1.3}, "frequency_below_which_heat_is_carried_in_100_nm_grains_cm-1": {"50%": 48, "90%": 383}, "percent_of_heat_by_the_lowest_three_branches_in_100_nm_grains": 60, "lattice_thermal_diffusivity_mm2_per_s": 0.58, "isochoric_heat_capacity_MJ_per_m3_K": 2.8, "heat_carriers": {"median_free_path_nm": 13, "median_speed_km_per_s": 3.4, "median_lifetime_ps": 4.0, "percent_of_heat_capacity_that_carries_half_the_heat": 0.21}, "frequency_below_which_heat_is_carried_cm-1": {"50%": 48, "90%": 312}, "percent_of_heat_by_frequency_cm-1": {"0 to 50": 59, "50 to 100": 15, "100 to 150": 7, "150 to 200": 4, "200 to 250": 3, "250 to 300": 2, "300 to 350": 1, "350 to 400": 1, "400 to 450": 2, "450 to 500": 1, "over 500": 5}, "percent_of_heat_by_branch": {"1": 23, "2": 29, "3": 15, "4": 4, "5": 1, "6": 1, "7 to 180": 28}, "modes_that_carry_the_most_heat": [{"branch": 3, "at": "q = (0, 1/5, 0)", "equivalent_wavevectors": 2, "frequency_cm-1": 48, "speed_km_per_s": 7.3, "lifetime_ps": 10, "percent_of_heat": 12.5}, {"branch": 2, "at": "q = (1/5, 1/5, 0)", "equivalent_wavevectors": 4, "frequency_cm-1": 46, "speed_km_per_s": 3.7, "lifetime_ps": 8.1, "percent_of_heat": 6.7}, {"branch": 2, "at": "q = (0, 0, 1/3)", "equivalent_wavevectors": 2, "frequency_cm-1": 40, "speed_km_per_s": 3.5, "lifetime_ps": 11, "percent_of_heat": 5.8}, {"branch": 2, "at": "q = (0, 1/5, 0)", "equivalent_wavevectors": 2, "frequency_cm-1": 26, "speed_km_per_s": 4.0, "lifetime_ps": 13, "percent_of_heat": 4.5}, {"branch": 1, "at": "q = (1/5, 1/5, 0)", "equivalent_wavevectors": 4, "frequency_cm-1": 42, "speed_km_per_s": 3.5, "lifetime_ps": 5.6, "percent_of_heat": 4.2}, {"branch": 1, "at": "q = (1/5, 0, 0)", "equivalent_wavevectors": 2, "frequency_cm-1": 35, "speed_km_per_s": 3.6, "lifetime_ps": 7.2, "percent_of_heat": 3.6}, {"branch": 1, "at": "q = (0, 1/5, 0)", "equivalent_wavevectors": 2, "frequency_cm-1": 24, "speed_km_per_s": 3.7, "lifetime_ps": 12, "percent_of_heat": 3.5}, {"branch": 2, "at": "q = (1/5, 0, 0)", "equivalent_wavevectors": 2, "frequency_cm-1": 39, "speed_km_per_s": 4.0, "lifetime_ps": 5.9, "percent_of_heat": 3.5}], "heat_capacity_weighted_anharmonic_linewidth_percent_of_frequency": 6.5, "cubic_forces_at_classical_thermal_displacements_percent_of_harmonic": 20, "four_phonon_percent_of_heat_carrying_phonons_scattering": 24, "tunnelling_percent_of_conductivity": 57}, "structure": {"cell": {"a": 7.373, "b": 10.47, "c": 11.136, "beta": 108.53}, "sites": [["Y", "4e", 0.0232, 0.0956, 0.3064], ["Y", "4e", 0.1624, 0.621, 0.5845], ["Y", "4e", 0.3394, 0.1272, 0.9382], ["Y", "4e", 0.476, 0.6098, 0.2146], ["Al", "4e", 0.217, 0.1798, 0.6277], ["Al", "4e", 0.3459, 0.6777, 0.886], ["O", "4e", 0.0738, 0.2349, 0.4807], ["O", "4e", 0.0777, 0.506, 0.3932], ["O", "4e", 0.2115, 0.0171, 0.653], ["O", "4e", 0.2107, 0.7366, 0.2526], ["O", "4e", 0.2309, 0.2387, 0.2687], ["O", "4e", 0.304, 0.5185, 0.8389], ["O", "4e", 0.3628, 0.731, 0.0378], ["O", "4e", 0.4334, 0.2391, 0.6163], ["O", "4e", 0.436, 0.5074, 0.608]], "relaxed_in": "r²SCAN", "starting_structure": "a measured one from the Crystallography Open Database"}, "ground_state": {"method": "r²SCAN", "program": "dft", "energy_above_hull_meV_per_atom": 20, "magnetic_order": "none"}, "notes_on_the_results": {"notes": ["The conductivity would be 20% higher without four-phonon scattering, and unchanged in the relaxation-time approximation.", "Our own correction for the longest sound waves, which phono3py's mesh samples poorly, gives 8% of the conductivity.", "The grains' walls are taken to scatter every phonon. The conductivity in grains includes 0.94 W/(m K) of tunnelling, which was calculated again with the walls' scattering added to the modes' widths. The values by axis within one grain include tunnelling.", "Tunnelling isn't calculated again for the mean values without four-phonon scattering and with one isotope of each element, but is held at 0.94 W/(m K).", "By the fitted force constants, the lowest optical mode at Γ is 75 cm⁻¹, with 67% of its kinetic energy on Y (33% on Y2 and 21% on Y1) and 30% on O (17% on O6); and the lowest mode of the waves that double the cell, at q = (0, 0, 1/2), is 54 cm⁻¹, with 62% of its kinetic energy on Y (17% on Y3 and 16% on Y1) and 28% on O. A mode can be low because its atoms are heavy, so these shares needn't show which atom is held most loosely.", "At 600 K its phonons are strongly damped. Heat then also shifts their frequencies, which is left out, and can change the value by a third or more.", "A separate calculation of its harmonic spectrum, by frozen waves, found no imaginary mode at its own wavevectors."]}, "run_times": {"this_property": ["Drawing of randomly displaced supercells: 11 s on 4 vCPUs (AMD EPYC).", "r²SCAN single point, 34 runs: from 38 s (180 atoms, 2 k-points) to 5.1 min (300 atoms, 1 k-point) on 4 vCPUs, summing to 62 min.", "r²SCAN single point, 37 runs: from 19 s (180 atoms, 2 k-points) to 1.9 min (300 atoms, 2 k-points) on 16 vCPUs, summing to 31 min.", "r²SCAN single point, 3 runs (300 atoms, 2 k-points): 3 to 4 s each on one H100 GPU, summing to 10 s.", "r²SCAN DFPT permittivity and Born charges with their ground state (60 atoms, 12 k-points, further k-points of its own for the field's response): 46 s on 16 vCPUs (AMD EPYC).", "phono3py and FourPhonon, phonon Boltzmann transport with three-phonon scattering and randomly sampled four-phonon processes, after a fit of force constants to given forces (60 atoms, 75 three-phonon q-points): 27 min on 32 vCPUs (AMD EPYC).", "Together these used 27 vCPU-hours and 10 s of an H100."]}}